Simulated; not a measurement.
{"formula": "HfIrGe", "space_group": "Pnma", "property": "Mössbauer parameters", "of": {"nucleus": "193Ir"}, "method": {"name": "r²SCAN", "program": "dft", "known_error": "These runs use's own PAW data, which differ from the ground state's."}, "notes": ["Spin–orbit coupling is left out, which can move the gradients at and beside Hf and Ir. In our tests it moved some heavy elements' by next to nothing, and Bi's in Bi₂Se₃ by over half."], "structure": {"cell": {"a": 6.512, "b": 4.022, "c": 7.528}, "sites": [["Hf", "4c", 0.0219, 0.25, 0.1862], ["Ir", "4c", 0.1539, 0.25, 0.5649], ["Ge", "4c", 0.2687, 0.25, 0.8814]], "relaxed_in": "r²SCAN", "starting_structure": "a calculated one from the Materials Project"}, "values": {"sites": {"Ir": {"isomer_shift_mm_per_s": -0.21, "quadrupole_splitting_mm_per_s": -1.46, "Vzz_1e21_V_per_m2": -8.8, "asymmetry": 0.67, "Vzz_axis": "at 55° to its shortest bond (to Ge)"}}}, "ground_state": {"method": "r²SCAN", "program": "dft", "energy_above_hull_meV_per_atom": 0, "magnetic_order": "none"}, "notes_on_the_results": {"notes": ["The parameters are for atoms at rest. Velocities are for the γ ray of 73 keV. The splitting has the sign of eQVzz, for the ground level's tabulated quadrupole moment Q of +751 mb (Stone, IAEA, INDC(NDS)-0833, 2021).", "By Löwdin's projections in the DFT code, Ir's d orbitals hold 8.04 electrons, and dxy + dx²−y² − (dxz + dyz)/2 − dz² is +0.02, with z along the axis of Vzz. These counts move charge from anions to cations, so they compare only between sites with like neighbours, and to about 0.03 electron. A positive imbalance makes Vzz more positive, but uneven p orbitals, which aren't counted, often outweigh it.", "The isomer shift is against Ir metal, from the density at the nucleus by a straight line that is fitted to the measured shifts of 7 sites. So few sites make the known error itself unsure, and five of them are complex ions, which we calculated in salts of our own choice.", "The remaining notes are on the crystal's structure and ground state.", "An estimate puts this formula's other structure higher. It rests on a stored DFT result in the DFT code's r²SCAN."]}, "run_times": {"this_property": ["r²SCAN single point with electric field gradients (12 atoms, 924 k-points): 3.0 min on 4 vCPUs (Intel Xeon).", "r²SCAN single point with electric field gradients on a coarser k-mesh as a check (12 atoms, 450 k-points): 80 s on 4 vCPUs (Intel Xeon).", "r²SCAN single point (12 atoms, 450 k-points): 41 s on 4 vCPUs (AMD EPYC).", "Together these used 20 vCPU-minutes."]}}